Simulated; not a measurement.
{"formula": "RhCu2Zn4", "space_group": "Cmmm", "property": "Bader charges", "method": {"name": "r²SCAN, with Bader's analysis of the density", "program": "our DFT code", "known_error": "In our tests on over 100 crystals, our DFT code's and VASP's mean charges of an element differed by 0.01 e in the median, and by about 0.3 e at most, in perchlorates, where our DFT code's match a calculation with all the electrons."}, "notes": ["A Bader charge is not an oxidation state: in a salt it's usually smaller, and in an alloy it also counts how the atoms share the space.", "Our own script averages the atoms' charges, and gives any maximum of the density on a bond between two like atoms of a non-metal or metalloid to those atoms.", "Electrons between the atoms, as in an electride, count as an atom's unless the density has a maximum there."], "values": {"mean_charges_e": {"Rh": -0.74, "Cu": -0.15, "Zn": 0.26}, "mean_basin_volumes_Å3": {"Rh": 17.7, "Cu": 12.9, "Zn": 13.6}}, "structure": {"cell": {"a": 6.041, "b": 8.128, "c": 3.986}, "sites": [["Rh", "2a", 0, 0, 0], ["Cu", "4j", 0, 0.2257, 0.5], ["Zn", "4e", 0.25, 0.25, 0], ["Zn", "4h", 0.2881, 0, 0.5]], "relaxed_in": "r²SCAN", "starting_structure": "a calculated one from the Alexandria database"}, "ground_state": {"method": "r²SCAN", "program": "our DFT code", "energy_above_hull_meV_per_atom": 80, "magnetic_order": "none"}, "run_times": {"this_property": ["Our DFT code, r²SCAN single point with Bader charges (7 atoms, 864 k-points): 21 s on 4 vCPUs (AMD EPYC)."]}}